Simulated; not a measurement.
{"formula": "In2Ge2O7", "space_group": "C2/m", "property": "phonon spectrum", "method": {"name": "harmonic phonons by finite displacements in r²SCAN", "program": "Our DFT code for the forces and phonopy 4.13 for the interpolation, with our own scripts for the force constants and sums", "known_error": "In our tests of r²SCAN, 11 of 136 crystals with a measured structure had an imaginary mode, and in 7 crystals whose lowest mode was at 20i to 73i cm⁻¹, VASP's lay within 9 cm⁻¹ of it."}, "notes": ["The force constants are from frozen waves at 6 distinct wavevectors, on a superlattice that is at least 9 Å across.", "The LO–TO splitting is from Born charges and ε∞ found by perturbation theory in our DFT code with r²SCAN.", "The optical frequencies at Γ are without the shift of the longitudinal modes.", "The zone's boundary is listed only where a wave doubles the cell.", "The dispersion's lines are in the reciprocal axes of the conventional cell, and run from Γ up to the wave that doubles the primitive cell. A point with * is interpolated, which is least sure for the lowest branches, and can make a real mode imaginary. At ζ = 0 the longitudinal modes have their shift for that direction. On a superlattice under 10 Å across, a low mode with * can be off by half or more, as one was in our test of HfVGe.", "A negative frequency is an imaginary one.", "Wavevectors q are in the reciprocal axes of the conventional cell.", "The remaining notes are on the crystal's structure and ground state.", "The gap in r²SCAN is typically 20 to 30% too narrow, by our tests."], "caution": "Some of these results are doubtful; see the notes after them.", "values": {"has_imaginary_modes": true, "most_imaginary_frequency_cm-1": -48, "most_imaginary_at": "q = (1, 0, 1/2)", "highest_frequency_cm-1": 1062, "optical_frequencies_at_gamma_cm-1": [-11, 45, 114, 135, 159, 161, 176, 192, 215, 268, 270, 274, 302, 307, 312, 329, 370, 394, 410, 461, 480, 499, 533, 720, 721, 743, 798, 800, 822, 1020], "highest_longitudinal_frequency_at_gamma_cm-1": 1061, "frequencies_at_zone_boundary_cm-1": {"q = (1, 0, 1/2)": [-48, 26, 69, 117, 119, 124, 128, 139, 146, 159, 180, 239, 247, 265, 283, 296, 318, 324, 360, 364, 411, 443, 477, 486, 490, 521, 714, 726, 743, 806, 827, 831, 1023], "q = (1/2, 1/2, 1/2)": [-33, 50, 79, 100, 126, 132, 138, 152, 154, 181, 188, 238, 241, 243, 288, 294, 309, 336, 338, 378, 406, 416, 490, 492, 507, 510, 722, 727, 728, 815, 824, 831, 1033], "q = (0, 0, 1/2)": [-7, 43, 93, 103, 112, 120, 148, 160, 172, 192, 201, 235, 237, 248, 274, 283, 294, 337, 340, 372, 384, 419, 447, 506, 508, 521, 718, 727, 787, 798, 800, 859, 1026], "q = (1/2, 1/2, 0)": [28, 58, 59, 99, 101, 124, 147, 152, 163, 177, 201, 226, 230, 263, 292, 296, 316, 317, 341, 357, 397, 414, 475, 490, 513, 559, 721, 741, 776, 798, 814, 815, 1042], "q = (1, 0, 0)": [33, 90, 102, 103, 119, 120, 131, 158, 162, 204, 211, 219, 246, 268, 270, 289, 296, 298, 309, 379, 428, 435, 448, 458, 534, 538, 714, 732, 790, 796, 803, 840, 1025]}, "dispersion_cm-1": {"(ζ, 0, 0)": {"ζ = 0": [0, 0, 0, 45, 72, 114, 135, 159, 161, 176, 192, 223, 268, 274, 290, 302, 312, 324, 329, 370, 394, 410, 480, 499, 533, 560, 721, 731, 772, 797, 800, 822, 1052], "ζ = 1/2*": [24, 59, 78, 83, 105, 120, 133, 151, 160, 182, 190, 219, 262, 272, 280, 297, 315, 318, 340, 360, 386, 423, 477, 478, 537, 550, 719, 735, 770, 800, 813, 818, 1045], "ζ = 1": [33, 90, 102, 103, 119, 120, 131, 158, 162, 204, 211, 219, 246, 268, 270, 289, 296, 298, 309, 379, 428, 435, 448, 458, 534, 538, 714, 732, 790, 796, 803, 840, 1025]}, "(0, ζ, 0)": {"ζ = 0": [-11, 0, 0, 0, 81, 114, 135, 159, 161, 176, 211, 215, 268, 270, 275, 302, 307, 312, 329, 370, 394, 454, 461, 480, 499, 556, 720, 743, 797, 800, 821, 822, 1020], "ζ = 1/2*": [22, 53, 63, 78, 114, 124, 143, 153, 154, 190, 209, 226, 231, 269, 290, 293, 303, 311, 314, 373, 408, 443, 456, 470, 515, 550, 717, 738, 797, 797, 804, 836, 1023], "ζ = 1": [33, 90, 102, 103, 119, 120, 131, 158, 162, 204, 211, 219, 246, 268, 270, 289, 296, 298, 309, 379, 428, 435, 448, 458, 534, 538, 714, 732, 790, 796, 803, 840, 1025]}, "(0, 0, ζ)": {"ζ = 0": [0, 0, 0, 18, 45, 114, 135, 159, 162, 176, 192, 259, 268, 274, 302, 307, 312, 323, 329, 370, 394, 410, 461, 480, 499, 533, 721, 743, 797, 800, 822, 833, 1025], "ζ = 1/4*": [-12, 38, 59, 61, 105, 116, 141, 149, 172, 176, 201, 242, 258, 264, 275, 297, 317, 330, 335, 371, 386, 416, 453, 491, 505, 530, 719, 735, 793, 800, 805, 851, 1026], "ζ = 7/24*": [-13, 39, 68, 69, 115, 119, 143, 145, 172, 180, 201, 238, 255, 263, 269, 296, 312, 331, 337, 371, 386, 417, 451, 494, 506, 528, 719, 733, 792, 800, 803, 853, 1026], "ζ = 1/2": [-7, 43, 93, 103, 112, 120, 148, 160, 172, 192, 201, 235, 237, 248, 274, 283, 294, 337, 340, 372, 384, 419, 447, 506, 508, 521, 718, 727, 787, 798, 800, 859, 1026]}}, "density_of_states": {"bin_width_cm-1": 100, "percent_of_modes": [10, 21, 16, 13, 11, 6, 0, 10, 8, 0, 3], "percent_imaginary": 1.3}, "mean_frequency_cm-1": null, "zero_point_energy_meV_per_atom": null, "vibrational_entropy_J_per_K_mol_atoms": null, "isochoric_heat_capacity_J_per_K_mol_atoms": null}, "structure": {"cell": {"a": 6.7, "b": 8.825, "c": 4.944, "beta": 102.47}, "sites": [["In", "4g", 0, 0.3072, 0], ["Ge", "4i", 0.2338, 0, 0.407], ["O", "2c", 0, 0, 0.5], ["O", "4i", 0.4087, 0, 0.7269], ["O", "8j", 0.2399, 0.1654, 0.2116]], "relaxed_in": "r²SCAN", "starting_structure": "a measured one from the Crystallography Open Database"}, "ground_state": {"method": "r²SCAN", "program": "our DFT code", "energy_above_hull_meV_per_atom": 0, "magnetic_order": "none"}, "notes_on_the_results": {"notes": ["There are imaginary modes at 4 of the 6 wavevectors that were calculated. The lowest calculated mode is 48i cm⁻¹ at q = (1, 0, 1/2). It has 85% of its kinetic energy on O and 15% on Ge. O moves furthest. So the crystal would distort at 0 K, unless zero-point motion prevents it. Heat can make such a structure stable, which harmonic phonons can't show.", "The sums over the modes don't count as values, since they need every mode to be real. With every imaginary mode, which is 1.3% of all, taken as a real one of the same size, the sums over the zone give a mean frequency of 378 cm⁻¹, a zero-point energy of 70.4 meV per atom, and at 298 K an entropy of 21.6 and a heat capacity of 18.5 J/(K·mol of atoms). The lowest gap in the spectrum runs from 572 to 714 cm⁻¹."]}, "run_times": {"this_property": ["Our DFT code, r²SCAN single point, 23 runs (11 atoms, 128 k-points): 19 to 43 s each on 4 vCPUs, summing to 9.7 min.", "Our DFT code, r²SCAN single point, 67 runs (22 atoms, 64 k-points): 8 to 40 s each on 16 vCPUs, summing to 21 min.", "Our DFT code, r²SCAN DFPT permittivity and Born charges with their ground state (11 atoms, 96 k-points, 192-point k-mesh for the field's response in a reduced basis): 66 s on 16 vCPUs (AMD EPYC).", "phonopy, phonon spectrum and thermal properties from given force constants (11 atoms): 4 s on 4 vCPUs (AMD EPYC).", "phonopy, phonon density of states from given force constants (11 atoms): 3 s on 4 vCPUs (AMD EPYC).", "phonopy, phonon dispersion from given force constants (11 atoms): 2 s on 4 vCPUs (AMD EPYC).", "Together these used 6.7 vCPU-hours."]}}